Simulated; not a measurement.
{"formula": "ZnAl4O7", "space_group": "C2/c", "property": "large polarons", "method": {"name": "r²SCAN, by Fröhlich's model and Feynman's solution of it, from the band masses, the Born charges and the vibrations at Γ", "program": "dft", "known_error": "In our tests on six simple semiconductors and halides, the electrons' coupling lay within 20% of the value that follows from measurements in five (listed by Devreese, arXiv:cond-mat/0004497) and was half of it in CuCl (whose measured phonon we took from memory), and holes, edges of d or f bands and compounds of Pb, Bi or Po weren't tested."}, "notes": ["Masses are in electron masses, at the polar phonons' energy from each band edge, and α is the Fröhlich coupling. The model leaves out short-range forces, which can trap a carrier whatever its α.", "Here k is in the reciprocal vectors of the cell that is given.", "The remaining notes are on the crystal's structure and ground state.", "The gap in r²SCAN is typically 20 to 30% too narrow, by our tests."], "values": {"electron_frohlich_coupling": 2.97, "electron_polaron_binding_meV": 172, "electron_polaron_mass_m_e": 0.79, "hole_frohlich_coupling": null, "hole_polaron_binding_meV": null, "hole_polaron_mass_m_e": null, "mean_longitudinal_polar_phonon_meV": 56}, "structure": {"cell": {"a": 12.597, "b": 8.923, "c": 5.134, "beta": 109.3}, "sites": [["Zn", "4e", 0, 0.18, 0.25], ["Al", "8f", 0.1127, 0.4368, 0.6646], ["Al", "8f", 0.1564, 0.087, 0.8236], ["O", "4e", 0, 0.4706, 0.25], ["O", "8f", 0.108, 0.2434, 0.61], ["O", "8f", 0.1091, 0.0705, 0.1068], ["O", "8f", 0.1957, 0.4419, 0.0324]], "relaxed_in": "r²SCAN", "starting_structure": "a guess, made by putting other elements into another crystal's structure, and relaxing or resizing it with learned potentials"}, "ground_state": {"method": "r²SCAN", "program": "dft", "energy_above_hull_meV_per_atom": 88, "magnetic_order": "none"}, "notes_on_the_results": {"notes": ["ε∞ is 2.82 and ε₀ is 17.1, and 1/ε∞ − 1/ε₀, as a mean over directions, is 0.274. The longitudinal polar modes that screen most lie between 18 and 119 meV. One mean stands for them only roughly.", "Electrons, at Γ: the conductivity mass is 0.42, and α uses ⟨√m⟩² = 0.42. Summed over the polar modes, α is 2.97, and with a mean phonon of 56 meV the length √(ħ/2mω) is 12.8 Å. The polaron is bound by 172 meV, and its mass is 0.79.", "Holes, at the zone-boundary point k = (0.5, 0.5, −0.5): the conductivity mass is 10, and α uses ⟨√m⟩² = 8.3. Summed over the polar modes, α is 13.13, and with a mean phonon of 56 meV the length √(ħ/2mω) is 2.9 Å. The polaron is bound by 1190 meV, and its mass is 5300. With the band's anisotropy, the coupling adds to the polaron's mass, to first order, as α = 15.22 would in a round band. By direction and band, the masses run from about 4.1 to 20 or more, so one mass stands for them only roughly. The polaron's binding and mass are unsure, since so strongly coupled a carrier may well trap itself and hop, which a large polaron's model doesn't describe. Many carriers would lie further from the edge than the band was followed, so the conductivity mass and the polaron's mass are rough. None of these numbers for the holes counts as a value, since in r²SCAN another valley at a point near k = (0, 0.45, 0), or a flat stretch of the band, lies within 0.05 eV of their edge, and the model leaves that out.", "Each band within 0.12 eV of an edge is calculated out to 0.4 Å⁻¹ from it, and interpolated smoothly between the calculated directions. The conductivity mass is from the carriers' mean squared speed in those bands, by Boltzmann's weights. Their kT is set to two fifths of the phonons' energy, so that a parabolic band's current would be carried at that energy.", "For the coupling and the range of masses, a band is taken as a parabola in each direction, which understates α and the polaron's mass where it flattens further out. Where it doesn't reach the phonons' energy, the parabola is fitted where it comes nearest to that, and is rough. In the coupling, a split-off band counts by its Boltzmann factor at 300 K, or is left out if it's over 0.04 eV away and flat in some direction. A polaron's mass is the conductivity mass times the factor that Feynman's whole solution gives for the ellipsoid that best fits its band."]}, "run_times": {"this_property": ["r²SCAN DFPT Γ-point phonons, permittivity and Born charges with their ground state (24 atoms, 36 k-points, further k-points of its own for the field's response): 39 s on 16 vCPUs (AMD EPYC).", "r²SCAN single point with band energies, 2 runs (24 atoms, 36 k-points): 14 s (bands at 105 k-points) and 17 s (bands at 189 k-points) on 16 vCPUs (AMD EPYC).", "r²SCAN single point with band energies, 2 runs (24 atoms, 36 k-points, bands at 10 k-points): 13 s each on 4 vCPUs (AMD EPYC).", "Together these used 20 vCPU-minutes."]}}